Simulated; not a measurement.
{"formula": "C16H12CoN8", "space_group": "P-1", "property": "one free layer's structure and bands, and the energy to peel it off the crystal", "method": {"name": "r²SCAN+rVV10, with HSE06 for the gap that is marked so", "program": "dft", "known_error": "Layers with moments or a Hubbard U are all but untested against measurement, and in our tests of r²SCAN+rVV10 on others its exfoliation energies lay within the wide scatter of measurements for three crystals and 35% under the one measurement for a fourth, the gaps of 11 monolayers were on average a fifth narrower than tunnelling spectra give on a substrate (which itself narrows them), and the ionisation energies of three dichalcogenides were within 0.15 eV of the usual values on a substrate, so that with the narrow gaps their affinities came out 0.4 to 0.6 eV too large, while wide-gap BN's ionisation energy was 1.5 eV too small. Those tests were all without HSE06."}, "notes": ["Energies are for each Å² that the layer has in the crystal.", "The layers touch through hydrogen atoms and may be held by hydrogen bonds, which hold none of the crystals in our tests.", "The gap is called direct or indirect in the zone of the layer's magnetic cell.", "Here k is in the reciprocal vectors of the layer's cell.", "The layer's values leave out spin–orbit coupling.", "The free layer keeps the order of spins that it has within the crystal, and no other was tried.", "The shortest contact between the crystal's layers is N–H.", "The layer was relaxed with about 14 Å of vacuum between its images, keeping its symmetry, and wasn't tested for distortions or unstable vibrations. Its cell is converged to about 0.3% by its stress, with any steps made between relaxations in fixed cells.", "The space group and the ground state are the bulk crystal's, as are the sizes of the errors in the later notes, though their warnings about the method hold for the layer too.", "The remaining notes are on the crystal's structure and ground state.", "Without a U, the gap in r²SCAN+rVV10 of a compound with moments on an open d shell can be several times too narrow.", "r²SCAN+rVV10 can choose the wrong magnetic order, or give one to a crystal that really has none."], "caution": "Some of these results are doubtful; see the notes after them.", "values": {"exfoliation_energy_meV_per_Å2": 13.7, "exfoliation_energy_meV_per_atom": 24, "layer_band_gap_eV": 1.54, "layer_gap_is_direct": null, "layer_least_direct_gap_eV": 1.55, "layer_least_direct_gap_at": "k = (0.5, 0)", "layer_band_gap_hse06_eV": 3.42, "layer_ionisation_energy_eV": 4.86, "layer_electron_affinity_eV": 3.32, "layer_magnetic_order": "antiferromagnetic", "layer_thickness_between_outermost_nuclei_Å": 4.9, "layer_strain_when_freed_percent": {"least": -4.4, "greatest": 1.3}, "layer_spacing_in_the_crystal_Å": 5.95, "shortest_contact_between_layers_Å": 2.16}, "structure": {"free_layer": {"layer_group_in_its_standard_setting": "p-1", "cell": {"a": 8.829, "b": 14.779, "gamma": 104.81}, "columns": ["element", "x", "y", "height_Å", "moment_within_its_sphere_μB"], "atoms": [["Co", 0.0, 0.0, 0.0, 2.55], ["Co", 0.0, 0.5, 0.0, -2.55], ["C", 0.9843, 0.325, -1.859, -0.01], ["C", 0.9843, 0.825, -1.859, 0.01], ["C", 0.0205, 0.1778, -1.842, 0.0], ["C", 0.0205, 0.6778, -1.842, 0.0], ["C", 0.3518, 0.3996, -1.237, 0.0], ["C", 0.3518, 0.8996, -1.237, 0.0], ["C", 0.4208, 0.3253, -1.214, 0.0], ["C", 0.4208, 0.8254, -1.214, 0.0], ["C", 0.5838, 0.1741, -1.173, 0.0], ["C", 0.5838, 0.6741, -1.173, 0.0], ["C", 0.6529, 0.0999, -1.159, 0.0], ["C", 0.6529, 0.5999, -1.159, 0.0], ["C", 0.3178, 0.4394, -0.049, 0.01], ["C", 0.3178, 0.9394, -0.049, -0.01], ["C", 0.4588, 0.2876, -0.01, -0.01], ["C", 0.4588, 0.7876, -0.01, 0.01], ["C", 0.5412, 0.2124, 0.01, 0.01], ["C", 0.5412, 0.7124, 0.01, -0.01], ["C", 0.6822, 0.0607, 0.049, -0.01], ["C", 0.6822, 0.5606, 0.049, 0.01], ["C", 0.3472, 0.4001, 1.159, 0.0], ["C", 0.3472, 0.9001, 1.159, 0.0], ["C", 0.4162, 0.3259, 1.173, 0.0], ["C", 0.4162, 0.8259, 1.173, 0.0], ["C", 0.5792, 0.1746, 1.214, 0.0], ["C", 0.5792, 0.6746, 1.214, 0.0], ["C", 0.6482, 0.1004, 1.237, 0.0], ["C", 0.6482, 0.6004, 1.237, 0.0], ["C", 0.9795, 0.3222, 1.842, 0.0], ["C", 0.9795, 0.8222, 1.842, 0.0], ["C", 0.0157, 0.175, 1.859, 0.01], ["C", 0.0157, 0.675, 1.859, -0.01], ["N", 0.0066, 0.252, -2.451, 0.0], ["N", 0.0066, 0.752, -2.451, 0.0], ["N", 0.9645, 0.395, -1.441, -0.02], ["N", 0.9645, 0.895, -1.441, 0.02], ["N", 0.0358, 0.1071, -1.408, 0.02], ["N", 0.0358, 0.6071, -1.408, -0.02], ["N", 0.2521, 0.0168, -0.065, 0.01], ["N", 0.2521, 0.5168, -0.065, -0.01], ["N", 0.7479, 0.4832, 0.065, -0.01], ["N", 0.7479, 0.9832, 0.065, 0.01], ["N", 0.9642, 0.3929, 1.408, -0.02], ["N", 0.9642, 0.8929, 1.408, 0.02], ["N", 0.0355, 0.105, 1.441, 0.02], ["N", 0.0355, 0.605, 1.441, -0.02], ["N", 0.9934, 0.248, 2.451, 0.0], ["N", 0.9934, 0.748, 2.451, 0.0], ["H", 0.3258, 0.4279, -2.186, 0.0], ["H", 0.3258, 0.9279, -2.186, 0.0], ["H", 0.446, 0.2974, -2.164, 0.0], ["H", 0.446, 0.7974, -2.164, 0.0], ["H", 0.5622, 0.2018, -2.136, 0.0], ["H", 0.5622, 0.7017, -2.136, 0.0], ["H", 0.6827, 0.0713, -2.092, 0.0], ["H", 0.6827, 0.5713, -2.092, 0.0], ["H", 0.2801, 0.0557, -0.907, 0.0], ["H", 0.2801, 0.5557, -0.907, 0.0], ["H", 0.7126, 0.4402, -0.729, 0.0], ["H", 0.7126, 0.9402, -0.729, 0.0], ["H", 0.2874, 0.0598, 0.729, 0.0], ["H", 0.2874, 0.5598, 0.729, 0.0], ["H", 0.7199, 0.4443, 0.907, 0.0], ["H", 0.7199, 0.9443, 0.907, 0.0], ["H", 0.3173, 0.4287, 2.092, 0.0], ["H", 0.3173, 0.9287, 2.092, 0.0], ["H", 0.4378, 0.2983, 2.136, 0.0], ["H", 0.4378, 0.7983, 2.136, 0.0], ["H", 0.554, 0.2026, 2.164, 0.0], ["H", 0.554, 0.7026, 2.164, 0.0], ["H", 0.6742, 0.0721, 2.186, 0.0], ["H", 0.6742, 0.5721, 2.186, 0.0]], "relaxed_in": "r²SCAN+rVV10"}, "bulk_crystal": {"cell": {"a": 6.969, "b": 7.297, "c": 9.176, "alpha": 76.49, "beta": 69.9, "gamma": 62.5}, "sites": [["Co", "1a", 0, 0, 0], ["C", "2i", 0.0099, 0.4232, 0.4545], ["C", "2i", 0.0577, 0.1118, 0.2922], ["C", "2i", 0.1448, 0.7842, 0.6004], ["C", "2i", 0.1681, 0.6312, 0.522], ["C", "2i", 0.2083, 0.3231, 0.3407], ["C", "2i", 0.2321, 0.1719, 0.26], ["C", "2i", 0.283, 0.2707, 0.8738], ["C", "2i", 0.3217, 0.5516, 0.8991], ["N", "2i", 0.0846, 0.9493, 0.2175], ["N", "2i", 0.1943, 0.1622, 0.8906], ["N", "2i", 0.2647, 0.7139, 0.9392], ["N", "2i", 0.4034, 0.3731, 0.8464], ["H", "2i", 0.0115, 0.1257, 0.7137], ["H", "2i", 0.2477, 0.8416, 0.1907], ["H", "2i", 0.2832, 0.8279, 0.5751], ["H", "2i", 0.3277, 0.5581, 0.4378], ["H", "2i", 0.3508, 0.3603, 0.3137], ["H", "2i", 0.3901, 0.0972, 0.1747]], "relaxed_in": "r²SCAN+rVV10", "starting_structure": "a measured one from the Crystallography Open Database"}}, "ground_state": {"method": "r²SCAN+rVV10", "program": "dft", "energy_above_hull_meV_per_atom": 222, "magnetic_order": "antiferromagnetic"}, "notes_on_the_results": {"notes": ["The layer changes its shape when it's freed, with atoms moving by up to 0.9 Å.", "The layer's gap comes out indirect, with its valence top at k = (0.5, 0) and its conduction bottom at k = (0, 0.5), but by under 0.1 eV, too little for the method to settle.", "In HSE06, by the DFT code, at the same positions and without spin–orbit coupling, the layer's gap is 3.42 eV. The crystal's gap in HSE06 is 3.36 eV.", "The cell given is the layer's magnetic one, with 2 times the area of its chemical cell."]}, "run_times": {"this_property": ["r²SCAN+rVV10 single point, 15 runs (74 atoms, spin-polarised): from 26 s to 40 s (both of those: 30 k-points) on 16 vCPUs (AMD EPYC), summing to 8.5 min.", "r²SCAN+rVV10 relaxation in a fixed cell, 11 runs (74 atoms, spin-polarised): from 44 s (6 k-points, cell with vacuum, 5 steps) to 3.5 min (30 k-points, 17 steps) on 16 vCPUs (AMD EPYC), summing to 20 min.", "r²SCAN+rVV10 single point with band energies, 2 runs (74 atoms, 6 k-points, spin-polarised, cell with vacuum): 1.7 min (bands at 41 k-points) and 3.4 min (bands at 85 k-points) on 16 vCPUs (AMD EPYC).", "HSE06 single point with band energies, 2 runs (74 atoms, spin-polarised): 73 s (12 k-points, bands at 2 k-points) and 2.7 min (4 k-points, bands at 3 k-points, cell with vacuum) on 32 vCPUs (AMD EPYC).", "Together these used 11 vCPU-hours."]}}